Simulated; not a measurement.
{"title": "Electromigration: the electrons' wind on Si as it jumps into a vacancy of Mo5Si3", "method": "Plane-wave PAW DFT, at 570 eV with a Fermi–Dirac smearing of 0.1 eV and no spin–orbit coupling, in a cell of 128 sites at the cold lattice. r²SCAN relaxed this named jump's ends, from shaken starts, and its path, by a nudged elastic band of five images that also tried three routes to the side, and searched its start and top for lower electronic states. Other routes through the crystal weren't searched here. On a spline through that band, and with no further relaxation, 15 images gave self-consistent Hamiltonians on 4×4×4 k-points, which the program projected on s, p and d orbitals on 2×2×2. The highest energy is that of a parabola through the top three. The wind is from our own script, and not from that program. It sets each Hamiltonian into the infinite crystal, solves for the scattered waves at the Fermi level (broadened by 0.06 eV) to all orders, fills them as a current would with one relaxation time for all, and sums their work on the atom and its yielding neighbours. Between images it interpolates the Hamiltonians by a cubic, and takes more points of that wherever the force peaks. PBEsol, RPBE and LAK take the same path, scaled to each one's own volume of the crystal, and start from the same spin state. This is a jump in the bulk, whereas atoms in a thin line mostly move along its boundaries and faces. LAK's energies aren't given.", "our tests": "From cells of 64 sites to ones of 108 or 125, r²SCAN's K changed by 1 to 11% for the own atoms of Al, Cu and Mo, by 9 µΩ·cm (over half of a value near zero) for Rh's, and by 40% for Ni in NiAl. From about 100 sites to twice as many, it changed by 7% for that jump and by 4% for one of Al in CuAl2. Twice as many images changed it by 2% or less for Mn in Cu and Nb in Al3Nb, by 3 and 12 µΩ·cm (17% and nearly all, of values near zero) for Ir in IrAl and Rh in RhSi, and by 6 to 48% for Co in Cu, Rh, Ir, W and Co2Si, whose electronic state seems to switch on the way. A band of 11 images changed it by at most 5% in five crooked jumps, and twice the broadening raised Mo's by 11%. On unrelaxed jumps in PBEsol, a rough second route through the program's own linear response gave the force at the top within about 15% in Cu and Al and 35% in Mo. The single relaxation time is untested, and matters most where electrons and holes nearly cancel.", "lab check": "This method missed its lab check. Against 14 firmly measured effective charges times resistivities, nearly all in noble or simple metals, the main method had the wrong sign in 1 (sodium, whose cold cell distorted), and erred by a factor of 1.7 on average, with a wrong sign counted as tenfold. Against 14 less certain ones it had the wrong sign in 4, and the factor was 3.3. In transition metals its sign was wrong in 3 of 4. Most measurements include the direct force, and laboratories differ severalfold. We found none for Ru, Mo, Rh, Ir, W or a compound.", "host": {"formula": "Mo5Si3", "structure": "W5Si3 type", "space group": "I4/mcm (140)", "a, b and c in r²SCAN, Å": [9.641, 9.641, 4.896]}, "jump": {"sites": "from the Si site 8h to the Si site 4a", "length, Å": 3.79, "in units of a, b and c": [-0.17, -0.33, 0.25], "its path, in r²SCAN": "With its copies this jump leads through the whole crystal."}, "result": {"about": "K is the current's work over the whole jump, divided by the jump's length, the charge e and the current density. It's negative where the atom is pushed along the electrons' flow, towards the anode, and K over the metal's resistivity is the wind's part of this jump's effective charge Z*. The field's direct force isn't in it. An element's measured Z* combines all the jumps that carry it through the crystal, and a solute's also has the flow of vacancies around it.", "the wind's coefficient K, in µΩ·cm, for a current along the jump": {"r²SCAN": 117, "PBEsol": 116, "RPBE": 118, "LAK": 114}, "K with the Fermi level 0.05 eV lower and higher, in r²SCAN": [94, 130], "direction": "As calculated, with the current along the jump, the wind pushes it against the electrons' flow in each method, and their range is 3% of their mean. K's real sign may be the opposite, since this method often had the wrong sign against the few, uncertain measurements in transition metals.", "the size of its mean force at 10 MA/cm², in r²SCAN, eV/µm": 0.12, "the highest energy over the start, with no current, eV": {"r²SCAN": 5.72, "PBEsol": 5.71, "RPBE": 5.31}, "rates": {"about": "The common logarithm of (kT/h) exp(−E/kT), per second, for this jump once the vacancy is there, with the highest energy as E. The prefactor is assumed, so it may be a power of ten or two off. In our tests, larger cells changed such barriers by up to 7%, or by up to about 2.5 powers of ten at 105 °C.", "105 °C": {"r²SCAN": -63.3, "PBEsol": -63.2, "RPBE": -57.9}, "400 °C": {"r²SCAN": -29.7, "PBEsol": -29.6, "RPBE": -26.6}}, "the highest energy over the end, for the jump back, eV": {"r²SCAN": 5.13, "PBEsol": 5.05, "RPBE": 4.68}}, "along the path, in r²SCAN": {"the atom's progress along the jump at each image, Å": [0.02, 0.2, 0.41, 0.65, 0.92, 1.22, 1.54, 1.87, 2.19, 2.51, 2.81, 3.1, 3.36, 3.57, 3.76], "energy at each image, eV": [0.0, 0.22, 0.81, 1.72, 2.89, 4.11, 5.08, 5.62, 5.66, 5.12, 4.04, 2.71, 1.56, 0.84, 0.59], "K in each stretch between images, µΩ·cm": [0, 1, -11, -28, 25, 101, 146, 212, 266, 256, 195, 121, 122, 114], "its nearest atoms in r²SCAN, Å": {"at the start": ["1 Mo at 2.52", "1 Mo at 2.54", "1 Mo at 2.55", "2 Mo at 2.59", "1 Mo at 2.60", "1 Mo at 2.77", "1 Mo at 2.79", "2 Mo at 2.81"], "at the top": ["1 Mo at 2.20", "1 Mo at 2.24", "1 Mo at 2.36", "1 Si at 2.58", "1 Si at 2.59"]}, "the whole defect's resistivity, µΩ·cm per at.%": {"by our script, with Ziman's formula, along the jump": {"at the start": 15.9, "at the middle image": 77.6}, "at the start, as a mean over directions": {"by that formula": 16.6, "by the program's own solver, in r²SCAN": 16.4}}}, "series": ["The electrons' wind on the host atoms in conductors for wiring"], "structures, in r²SCAN": {"crystal": {"primitive vectors, Å": [[0.0, 0.0, -4.8957], [4.8207, -4.8207, -2.4479], [-4.8207, -4.8207, 2.4479]], "atoms, Å": ["Si 1.6124 -6.4331 -4.8957", "Si -1.6124 -6.4331 -2.4479", "Si 1.6124 -3.2083 -2.4479", "Si -1.6124 -3.2083 0", "Si 0 0 -3.6718", "Si 0 0 -1.2239", "Mo -2.6623 -5.5612 0", "Mo 2.6623 -4.0802 -4.8957", "Mo 0.7405 -7.483 -2.4479", "Mo -0.7405 -2.1584 -2.4479", "Mo 0.7405 -2.1584 -4.8957", "Mo 2.6623 -5.5612 -2.4479", "Mo -2.6623 -4.0802 -2.4479", "Mo -0.7405 -7.483 0", "Mo 0 -4.8207 -3.6718", "Mo 0 -4.8207 -1.2239"], "supercell, in primitive vectors": [[-1, 0, -2], [-1, 2, 0], [1, 1, -1]]}, "the jump's two sites, Å": [[1.6124, -6.4331, -4.8957], [-0.0, -9.6414, -3.6718]], "the atom and its nearest at the start, from its first site": ["Si -0.005 -0.012 0.014", "Mo 2.46 -0.553 0.003", "Mo 0.537 -2.489 0.026", "Mo -2.333 -1.061 0.028", "Mo 1.05 2.353 -0.001", "Mo -1.613 1.62 1.224", "Mo -1.609 1.614 -1.224", "Mo -0.891 -1.06 2.422", "Mo 1.043 0.865 2.444", "Mo -0.878 -1.054 -2.444", "Mo 1.047 0.864 -2.442", "Si 1.585 -1.601 2.434", "Si 1.592 -1.598 -2.426", "Si -1.613 -3.209 -1.106", "Si 3.208 1.612 1.224", "Si 3.208 1.612 -1.224", "Si -3.22 -0.013 2.434", "Si -3.222 -0.004 -2.426", "Si 0 3.226 2.453", "Si 0 3.224 -2.458", "Mo -1.617 1.614 3.672"], "the atom and its nearest at the top, from its first site": ["Si -0.564 -1.813 0.872", "Mo 0.928 -2.798 -0.402", "Mo -1.051 -0.902 2.856", "Mo -2.551 -0.91 -0.024", "Si -1.572 -3.142 -1.096", "Si 1.524 -1.559 2.388", "Mo 0.523 -3.859 2.409", "Si -1.629 -3.212 3.58", "Mo 2.395 -0.57 -0.053", "Mo -0.853 -1.028 -2.441", "Mo 1.027 0.902 2.455", "Mo -1.546 1.552 1.215", "Mo -3.759 -2.448 2.443", "Mo -0.853 -5.322 -0.007", "Si -3.298 0.044 2.444", "Mo -3.741 -3.907 0.027", "Si 1.679 -5.003 0.114", "Mo -1.532 1.536 -1.193", "Mo 3.228 -3.227 1.208", "Si 1.631 -1.572 -2.549"]}, "run_times": ["r²SCAN relaxation of the perfect crystal (16 atoms): 90 s on 8 vCPUs (Intel Xeon).", "r²SCAN relaxations and nudged elastic band in the DFT code (127 atoms): 5,615 s on 16 vCPUs (AMD EPYC).", "r²SCAN single points along a jump, with their models in local orbitals, in the DFT code (127 atoms): 11,895 s on 32 vCPUs (Intel Xeon).", "PBEsol stresses of the perfect crystal, for its volume, in the DFT code (16 atoms): 232 s on 8 vCPUs (Intel Xeon).", "PBEsol single points along a jump, with their models in local orbitals, in the DFT code (127 atoms): 5,076 s on 32 vCPUs (AMD EPYC).", "RPBE stresses of the perfect crystal, for its volume, in the DFT code (16 atoms): 235 s on 8 vCPUs (Intel Xeon).", "RPBE single points along a jump, with their models in local orbitals, in the DFT code (127 atoms): 13,612 s on 32 vCPUs (Intel Xeon).", "LAK stresses of the perfect crystal, for its volume, in the DFT code (16 atoms): 221 s on 8 vCPUs (AMD EPYC).", "LAK single points along a jump, with their models in local orbitals, in the DFT code (127 atoms): 6,949 s on 32 vCPUs (Intel Xeon).", "r²SCAN residual resistivity in the DFT code (127 atoms): 586 s on 16 vCPUs (AMD EPYC)."]}